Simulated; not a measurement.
{"formula": "MoSeS", "space_group": "P6_3mc", "property": "point defect", "of": {"defect": "F on Se's site"}, "method": {"name": "HSE06 supercell at one k-point, with the atoms held where r²SCAN+rVV10 left them after a search in PBEsol, and corrected for its size", "program": "VASP 6.6.1, with our DFT code for the band gap and the permittivities, and pydefect 0.10.1 for the correction", "known_error": "Twenty donors' levels were 0.13 eV from measured ones on average, but the eight deeper than 0.1 eV were 0.3 off and the worst 1.2."}, "notes": ["Charges from +1 to −1 were calculated, in a supercell of 54 atoms whose images lie 9.7 Å apart. There, at one mean-value k-point, away from Γ, VASP relaxed nine defect structures with PBEsol, and then, with r²SCAN+rVV10, the best at each charge that the defect held. A relaxation stops, often at its first step in the second functional, once it is predicted to gain under 4 meV more in the first or 8 meV in the second, and that gain is counted. One that runs out of steps may have up to 50 meV left. The size correction (after Kumagai and Oba) uses a static permittivity of 6.4 to 15.8 by axis.", "Only the nearest neighbours are listed, so longer bonds may be left out."], "caution": "The crystal's structure or ground state is in some doubt; see the notes after the results.", "values": {"host_band_gap_eV": 1.36, "stable_charges": [1, 0], "transition_levels": [{"charges": "+1/0", "above_valence_band_eV": 0.44, "below_conduction_band_eV": 0.92}]}, "structure": {"cell": {"a": 3.238, "c": 12.733}, "sites": [["Mo", "2b", "1/3", "2/3", 0], ["Se", "2b", "1/3", "2/3", 0.367], ["S", "2b", "1/3", "2/3", 0.6195]], "relaxed_in": "r²SCAN+rVV10", "starting_structure": "a calculated one from the Open Quantum Materials Database"}, "ground_state": {"method": "r²SCAN+rVV10", "program": "our DFT code", "energy_above_hull_meV_per_atom": 6, "magnetic_order": "none"}, "notes_on_the_results": {"notes": ["VASP then ran HSE06 on three of the defect's structures and on the perfect cell, with the atoms held. Those are the states that were stable in r²SCAN or might become so, and the hybrid hasn't tested any other charge. The valence-band top is the perfect cell's highest level, moved by r²SCAN's step from its k-point to the true top, and the gap of 1.4 eV is HSE06's by our DFT code.", "As the Fermi level rises through the gap, the defect's charge goes from +1 to 0. (+1/0) lies 0.44 eV above the valence-band top and 0.92 eV below the conduction-band bottom. No negative state was found to be stable in the gap (though the crossing (0/−1) lies only 0.06 eV inside the conduction band).", "Counting from the valence-band top, the study from r²SCAN+rVV10's energies, in the same gap, has (+1/0) at 0.54 eV; (0/−1) at 1.32 eV.", "At a charge of +1, it has 3 Mo at 2.21 Å, where Se had 3 Mo at 2.52 Å, and lies 0.4 Å off the site. At a charge of 0, with one unpaired electron and 76% of the atoms' spin on one Mo, it has 3 Mo at 2.15 to 2.67 Å, where Se had 3 Mo at 2.52 Å, and lies 0.5 Å off the site.", "The remaining notes are on the crystal's structure and ground state.", "At its size, the gap in r²SCAN+rVV10 is typically 20 to 40% too narrow, by our tests, and can be under half the real one."]}, "run_times": {"this_property": ["Our DFT code, r²SCAN single point, 2 runs (6 atoms): 5 s (98 k-points) and 7 s (432 k-points) on 4 vCPUs (AMD EPYC).", "Our DFT code, r²SCAN single point with band energies, 4 runs (6 atoms): from 6 s (243 k-points, bands at 4 k-points) to 13 s (300 k-points, bands at 124 k-points) on 4 vCPUs (AMD EPYC), summing to 35 s.", "Our DFT code, HSE06 single point with band energies (6 atoms, 243 k-points, bands at 1 k-point): 30 s on 16 vCPUs (AMD EPYC).", "Our DFT code, HSE06 single point (6 atoms, 243 k-points): 23 s on 16 vCPUs (AMD EPYC).", "Our DFT code, r²SCAN DFPT Γ-point phonons, permittivity and Born charges with their ground state (6 atoms, 243 k-points, further k-points of its own for the field's response): 23 s on 16 vCPUs (AMD EPYC).", "pydefect, finite-size charge corrections, 10 runs: 2 to 4 s each on 4 vCPUs (AMD EPYC), summing to 27 s.", "Its runs, timed or not, include those on the perfect crystal, and the semilocal search for the defect's structures."]}}